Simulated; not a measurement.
{"material": "ScP on β-Ga₂O₃(001)", "family": "contacts to zinc oxide and gallium oxide", "design": {"semiconductor": "beta-Ga2O3", "face": "(001)", "contact": "ScP"}, "name": "ScP on β-Ga₂O₃(001)", "semiconductor": "beta-Ga2O3", "semiconductor_face": "(001)", "contact": "ScP", "contact_structure": "relaxed from COD 2310238", "contact_space_group": "Fm-3m", "spin": "none, so any magnetic order is left out", "terminating_element": null, "segregated_element": null, "method": "Periodic cells of alternating semiconductor and contact, each with two interfaces and its own orientation of the contact, which takes the strain. The learned potential PET-MAD chose each cell's endings and arrangement. The DFT code then relaxed all but the semiconductor's middle in r²SCAN (PAW, 480 eV). A barrier joins r²SCAN's Fermi level to the bulk's HSE06 band edges through the electrostatic potential in that middle. It and the interface energy are means of the cell's two interfaces. The interface energy is against the bulk semiconductor and the strained contact, whose strain energy is the learned potential's, at the chemical potentials given, which are in the middle of any range that is left free, and against the pure element for any added atoms. That with no reservoir has each cell at the potentials that favour it least, of those that the two crystals allow. A relaxation has settled once its forces are under 0.12 eV/Å and the next step promises under 0.03 eV, or once they are under 0.35 eV/Å and two steps have gained under 0.03 eV.", "check_against_measurements": {"summary": "This method failed its comparison with measurements on such contacts. Against published electron barriers of 28 contacts on ZnO and β-Ga₂O₃, it was 0.57 eV off (root mean square), and 0.28 eV too low on average. The difference between two contacts was 0.75 eV off, which is worse than the 0.25 eV of predicting none, as it makes barriers vary with the metal far more than measured ones do. Compounds and interface energies are unchecked. That comparison came before the search was made to favour stoichiometric faces, and a rerun of most of its cases was still worse than predicting none. The calculated gaps of ZnO and β-Ga₂O₃ are only 2.50 and 4.19 eV, against a measured 3.35 (as quoted in Allen's thesis, University of Canterbury, 2008) and 4.88 (as quoted by Mock et al., Physical Review B 96, 245205, 2017), so hole barriers are probably too low. So these values are this method's, and aren't known to be a real contact's.", "properties": {}}, "notes": ["every interface is clean and at 0 K; the search lets the outer 3 to 4 Å of each crystal mix, which for a reactive metal can take up most or all of the contact, as that may be only 11 Å thick", "the search is short and can miss the lowest arrangement, and the barriers have no image lowering or band bending", "the k-mesh is shifted to leave out the zone's centre, so states at a band's very edge aren't sampled; a negative barrier means that the Fermi level lies in the band, and its size is rough", "in choosing the cells, any more or less O than a stoichiometric face has was priced at whichever end of the semiconductor's range of chemical potentials favours it least"], "caution": "Some of these results are doubtful; see the notes after them.", "electron_barrier_eV": 0.05, "hole_barrier_eV": 4.14, "hse06_band_gap_eV": 4.19, "interface_energy_J_per_m2": -2.6, "interface_energy_with_no_reservoir_J_per_m2": 0.74, "values_are": "means over the cells", "cells_without_a_result": 0, "barrier_standard_error_eV": 0.4, "barrier_standard_error_is": "from the difference between a cell's two interfaces", "chemical_potentials_against_the_elements_eV": {"Ga": -2.61, "O": -1.74, "Sc": -1.71, "P": -1.71}, "cells": [{"contact_face": "(111)", "contact_strains_percent": [-6.7, -6.9], "area_angstrom2": 74.5, "formula": "Ga64O107P28Sc35", "electron_barrier_eV": 0.05, "hole_barrier_eV": 4.14, "interface_energy_J_per_m2": -2.6, "rough_electron_barriers_at_the_semiconductors_upper_and_lower_faces_from_the_field_in_its_middle_eV": [-0.36, 0.45], "k_mesh": [4, 2, 1], "largest_force_eV_per_angstrom": 0.087, "relaxation_settled": true, "thickest_mixed_layer_angstrom": 0.0, "contact_atoms": 63, "contact_atoms_over_3.6_angstrom_from_the_semiconductors": 35, "structure_from_the_learned_potential": {"lattice_angstrom": [[6.077, 0.0, 0.0], [3.038, 12.256, 0.0], [-3.302, -3.197, 38.669]], "species": ["Sc", "Sc", "Sc", "Sc", "Sc", "Sc", "Sc", "P", "P", "P", "P", "P", "P", "P", "Sc", "Sc", "Sc", "Sc", "Sc", "Sc", "Sc", "O", "O", "O", "O", "O", "O", "O", "O", "O", "O", "O", "Ga", "Ga", "Ga", "Ga", "O", "O", "O", "Ga", "Ga", "Ga", "Ga", "O", "O", "O", "O", "O", "O", "O", "O", "Ga", "Ga", "Ga", "Ga", "O", "O", "O", "O", "Ga", "Ga", "Ga", "Ga", "O", "O", "O", "O", "O", "O", "O", "O", "Ga", "Ga", "Ga", "Ga", "O", "O", "O", "O", "Ga", "Ga", "Ga", "Ga", "O", "O", "O", "O", "O", "O", "O", "O", "Ga", "Ga", "Ga", "Ga", "O", "O", "O", "O", "Ga", "Ga", "Ga", "Ga", "O", "O", "O", "O", "O", "O", "O", "O", "Ga", "Ga", "Ga", "Ga", "O", "O", "O", "O", "Ga", "Ga", "Ga", "Ga", "O", "O", "O", "O", "O", "O", "O", "O", "Ga", "Ga", "Ga", "Ga", "O", "O", "O", "O", "Ga", "Ga", "Ga", "Ga", "O", "O", "O", "O", "O", "O", "O", "O", "Ga", "Ga", "Ga", "Ga", "O", "O", "O", "O", "Ga", "Ga", "Ga", "Ga", "O", "O", "O", "O", "O", "O", "O", "O", "Ga", "Ga", "Ga", "O", "Ga", "O", "O", "Ga", "O", "Ga", "Ga", "Ga", "O", "O", "O", "O", "O", "O", "O", "O", "O", "Sc", "Sc", "Sc", "Sc", "Sc", "Sc", "Sc", "P", "P", "P", "P", "P", "P", "P", "Sc", "Sc", "Sc", "Sc", "Sc", "Sc", "Sc", "P", "P", "P", "P", "P", "P", "P", "Sc", "Sc", "Sc", "Sc", "Sc", "Sc", "Sc", "P", "P", "P", "P", "P", "P", "P"], "cartesian_positions_angstrom": [[6.649, 5.332, -16.157], [3.556, 0.131, -16.178], [3.68, 3.61, -16.161], [6.619, 1.882, -16.182], [6.629, 8.862, -16.11], [3.568, 7.099, -16.115], [3.556, 10.65, -16.148], [1.718, 3.594, -14.667], [4.578, 8.916, -14.64], [4.572, 1.784, -14.504], [7.586, 10.711, -14.535], [4.68, 5.398, -14.502], [7.572, 7.021, -14.477], [1.53, 0.165, -14.592], [2.512, 8.853, -13.024], [5.843, 3.506, -13.001], [2.474, 1.968, -12.581], [5.736, 0.059, -12.588], [5.449, 10.711, -12.905], [5.558, 7.321, -12.634], [2.883, 5.404, -12.451], [6.605, 1.778, -12.249], [3.632, 7.385, -12.307], [6.472, 9.177, -11.997], [4.143, 3.728, -11.887], [3.462, 10.335, -11.855], [1.402, 4.084, -11.777], [5.507, 12.278, -11.592], [6.082, 6.433, -10.808], [4.92, 0.134, -10.715], [3.02, 5.872, -10.494], [2.883, 2.237, -10.125], [3.257, 9.589, -10.132], [4.392, 3.365, -10.084], [1.388, 3.409, -10.071], [6.29, 9.269, -10.112], [7.897, 8.455, -9.874], [4.667, 8.477, -9.832], [5.953, 2.434, -9.743], [3.202, 0.297, -9.846], [6.008, 0.583, -9.268], [4.561, 6.541, -9.549], [7.609, 6.533, -9.534], [6.148, 10.8, -9.031], [3.118, 10.865, -8.812], [4.586, 4.662, -8.794], [1.468, 4.664, -8.746], [1.549, 0.622, -8.246], [4.497, 0.613, -8.097], [6.1, 6.751, -8.147], [3.065, 6.737, -8.084], [7.593, 10.978, -7.404], [4.552, 10.983, -7.422], [3.041, 4.889, -7.386], [6.082, 4.834, -7.389], [3.044, 2.933, -7.216], [7.582, 9.079, -7.164], [4.563, 9.084, -7.137], [6.088, 2.901, -7.084], [1.547, 1.93, -6.824], [4.544, 1.966, -6.771], [3.036, 8.088, -6.812], [6.07, 8.062, -6.81], [6.061, 11.336, -6.303], [4.57, 5.201, -6.26], [3.036, 11.367, -6.273], [1.521, 5.218, -6.251], [3.036, 7.632, -5.046], [1.533, 1.466, -5.059], [6.076, 7.616, -5.046], [4.548, 1.465, -5.03], [6.076, 10.878, -4.484], [4.557, 4.751, -4.484], [3.038, 10.878, -4.484], [1.519, 4.751, -4.484], [3.038, 3.757, -4.196], [4.557, 9.885, -4.196], [6.076, 3.757, -4.196], [7.596, 9.885, -4.196], [3.038, 1.848, -3.866], [4.557, 7.976, -3.866], [6.076, 1.848, -3.866], [7.596, 7.976, -3.866], [6.076, 12.213, -3.178], [4.557, 6.085, -3.178], [3.038, 12.213, -3.178], [1.519, 6.085, -3.178], [3.038, 8.141, -2.462], [1.519, 2.013, -2.462], [6.076, 8.141, -2.462], [4.557, 2.013, -2.462], [3.038, 6.251, -1.775], [1.519, 0.123, -1.775], [6.076, 6.251, -1.775], [4.557, 0.123, -1.775], [3.038, 4.341, -1.445], [4.557, 10.469, -1.445], [6.076, 4.341, -1.445], [7.596, 10.469, -1.445], [3.038, 9.476, -1.156], [1.519, 3.348, -1.156], [6.076, 9.476, -1.156], [4.557, 3.348, -1.156], [3.038, 0.476, -0.616], [4.557, 6.604, -0.616], [6.076, 0.476, -0.616], [7.596, 6.604, -0.616], [3.038, 9.008, 0.616], [1.519, 2.88, 0.616], [6.076, 9.008, 0.616], [4.557, 2.88, 0.616], [3.038, 0.008, 1.156], [4.557, 6.136, 1.156], [6.076, 0.008, 1.156], [7.596, 6.136, 1.156], [3.038, 5.143, 1.445], [4.557, 11.271, 1.445], [6.076, 5.143, 1.445], [7.596, 11.271, 1.445], [3.038, 3.233, 1.775], [4.557, 9.361, 1.775], [6.076, 3.233, 1.775], [7.596, 9.361, 1.775], [3.038, 1.343, 2.462], [4.557, 7.471, 2.462], [6.076, 1.343, 2.462], [7.596, 7.471, 2.462], [3.038, 9.527, 3.178], [1.519, 3.399, 3.178], [6.076, 9.527, 3.178], [4.557, 3.399, 3.178], [3.038, 7.636, 3.866], [1.519, 1.509, 3.866], [6.076, 7.636, 3.866], [4.557, 1.509, 3.866], [3.038, 5.727, 4.196], [4.557, 11.855, 4.196], [6.076, 5.727, 4.196], [7.596, 11.855, 4.196], [3.038, 10.861, 4.484], [1.519, 4.734, 4.484], [6.076, 10.861, 4.484], [4.557, 4.734, 4.484], [3.041, 1.864, 5.059], [4.562, 8.015, 5.044], [6.08, 1.852, 5.056], [7.586, 8.016, 5.07], [3.043, 10.368, 6.282], [1.508, 4.274, 6.252], [6.098, 10.391, 6.308], [4.531, 4.3, 6.264], [4.565, 7.521, 6.782], [6.088, 1.403, 6.82], [3.053, 1.418, 6.82], [7.57, 7.557, 6.829], [4.564, 0.394, 7.158], [1.54, 0.394, 7.178], [3.025, 6.603, 7.181], [6.07, 6.55, 7.206], [6.06, 4.603, 7.372], [4.568, 10.748, 7.398], [3.015, 4.645, 7.382], [7.607, 10.748, 7.423], [6.024, 2.771, 8.083], [4.614, 8.869, 8.123], [2.983, 2.743, 8.15], [7.576, 8.852, 8.28], [1.55, 4.836, 8.74], [4.459, 4.827, 8.8], [2.976, 10.865, 8.841], [6.028, 10.909, 9.035], [3.147, 8.951, 9.336], [1.471, 2.973, 9.531], [4.508, 2.976, 9.575], [4.365, 1.048, 9.802], [6.046, 9.112, 9.795], [1.17, 1.056, 9.826], [3.072, 7.148, 9.971], [1.541, 6.128, 10.004], [6.087, 7.189, 10.022], [2.759, 0.198, 10.05], [8.828, 12.212, 10.084], [4.6, 6.092, 10.098], [6.076, 3.656, 10.502], [4.344, 9.316, 10.826], [2.966, 3.12, 10.843], [7.101, 9.15, 11.459], [8.569, 11.374, 11.744], [1.545, 5.727, 11.794], [4.897, 5.69, 11.885], [2.546, 0.206, 11.912], [5.393, 2.029, 12.219], [3.149, 9.463, 12.46], [6.17, 3.961, 12.498], [3.465, 2.04, 12.617], [6.333, 7.294, 12.622], [6.543, 10.894, 12.808], [0.394, 0.538, 12.982], [3.213, 5.629, 13.041], [4.282, 7.549, 14.27], [4.393, 10.836, 14.358], [1.407, 2.308, 14.405], [7.408, 9.098, 14.4], [4.312, 3.879, 14.432], [4.376, 0.376, 14.515], [7.232, 5.685, 14.558], [2.322, 0.429, 15.999], [8.429, 10.882, 16.01], [5.379, 9.159, 16.023], [5.264, 5.705, 16.056], [2.305, 7.413, 16.048], [5.394, 2.175, 16.045], [2.304, 3.965, 16.098], [6.332, 3.945, 17.667], [3.338, 2.169, 17.644], [0.313, 0.413, 17.629], [6.351, 7.419, 17.663], [3.301, 5.688, 17.706], [6.382, 10.921, 17.621], [3.345, 9.156, 17.643], [4.334, 7.424, 19.299], [7.352, 5.671, 19.308], [4.326, 3.912, 19.302], [4.353, 10.925, 19.244], [7.383, 9.177, 19.264], [1.307, 2.183, 19.257], [4.362, 0.419, 19.24], [5.333, 5.663, 20.91], [2.301, 3.917, 20.908], [5.375, 2.157, 20.878], [5.344, 9.188, 20.864], [2.299, 7.417, 20.886], [2.341, 0.422, 20.833], [8.402, 10.939, 20.851]]}, "structure_relaxed_in_r2scan": {"lattice_angstrom": [[6.077, 0.0, 0.0], [3.038, 12.256, 0.0], [-3.289, -3.182, 38.685]], "species": ["Sc", "Sc", "Sc", "Sc", "Sc", "Sc", "Sc", "P", "P", "P", "P", "P", "P", "P", "Sc", "Sc", "Sc", "Sc", "Sc", "Sc", "Sc", "O", "O", "O", "O", "O", "O", "O", "O", "O", "O", "O", "Ga", "Ga", "Ga", "Ga", "O", "O", "O", "Ga", "Ga", "Ga", "Ga", "O", "O", "O", "O", "O", "O", "O", "O", "Ga", "Ga", "Ga", "Ga", "O", "O", "O", "O", "Ga", "Ga", "Ga", "Ga", "O", "O", "O", "O", "O", "O", "O", "O", "Ga", "Ga", "Ga", "Ga", "O", "O", "O", "O", "Ga", "Ga", "Ga", "Ga", "O", "O", "O", "O", "O", "O", "O", "O", "Ga", "Ga", "Ga", "Ga", "O", "O", "O", "O", "Ga", "Ga", "Ga", "Ga", "O", "O", "O", "O", "O", "O", "O", "O", "Ga", "Ga", "Ga", "Ga", "O", "O", "O", "O", "Ga", "Ga", "Ga", "Ga", "O", "O", "O", "O", "O", "O", "O", "O", "Ga", "Ga", "Ga", "Ga", "O", "O", "O", "O", "Ga", "Ga", "Ga", "Ga", "O", "O", "O", "O", "O", "O", "O", "O", "Ga", "Ga", "Ga", "Ga", "O", "O", "O", "O", "Ga", "Ga", "Ga", "Ga", "O", "O", "O", "O", "O", "O", "O", "O", "Ga", "Ga", "Ga", "O", "Ga", "O", "O", "Ga", "O", "Ga", "Ga", "Ga", "O", "O", "O", "O", "O", "O", "O", "O", "O", "Sc", "Sc", "Sc", "Sc", "Sc", "Sc", "Sc", "P", "P", "P", "P", "P", "P", "P", "Sc", "Sc", "Sc", "Sc", "Sc", "Sc", "Sc", "P", "P", "P", "P", "P", "P", "P", "Sc", "Sc", "Sc", "Sc", "Sc", "Sc", "Sc", "P", "P", "P", "P", "P", "P", "P"], "cartesian_positions_angstrom": [[6.635, 5.318, -16.16], [3.547, 0.111, -16.184], [3.665, 3.592, -16.16], [6.608, 1.867, -16.19], [6.622, 8.843, -16.117], [3.558, 7.076, -16.12], [3.548, 10.632, -16.164], [1.708, 3.584, -14.66], [4.575, 8.897, -14.642], [4.566, 1.76, -14.497], [7.582, 10.696, -14.532], [4.682, 5.382, -14.492], [7.588, 7.002, -14.468], [1.512, 0.152, -14.598], [2.533, 8.837, -13.025], [5.852, 3.486, -12.99], [2.463, 1.914, -12.676], [5.71, 0.069, -12.635], [5.456, 10.692, -12.943], [5.559, 7.324, -12.669], [2.899, 5.409, -12.471], [6.623, 1.756, -12.233], [3.65, 7.386, -12.271], [6.463, 9.174, -11.987], [4.173, 3.753, -11.86], [3.479, 10.333, -11.851], [1.39, 4.109, -11.769], [5.638, 12.273, -11.663], [6.063, 6.464, -10.774], [5.004, 0.131, -10.69], [3.008, 5.876, -10.477], [2.905, 2.221, -10.077], [3.238, 9.602, -10.141], [4.405, 3.367, -10.082], [1.414, 3.404, -10.092], [6.268, 9.272, -10.126], [7.878, 8.473, -9.843], [4.65, 8.504, -9.773], [5.973, 2.456, -9.702], [3.279, 0.291, -9.929], [6.035, 0.611, -9.241], [4.538, 6.561, -9.569], [7.592, 6.538, -9.552], [6.15, 10.83, -9.036], [3.115, 10.857, -8.779], [4.573, 4.664, -8.769], [1.471, 4.655, -8.732], [1.515, 0.627, -8.162], [4.52, 0.621, -8.07], [6.098, 6.751, -8.12], [3.06, 6.749, -8.064], [7.599, 10.992, -7.421], [4.554, 11.005, -7.422], [3.036, 4.903, -7.401], [6.075, 4.852, -7.403], [3.038, 2.952, -7.141], [7.58, 9.098, -7.113], [4.57, 9.105, -7.073], [6.078, 2.931, -7.017], [1.534, 1.952, -6.811], [4.541, 1.972, -6.77], [3.039, 8.106, -6.816], [6.072, 8.07, -6.81], [6.069, 11.338, -6.288], [4.564, 5.218, -6.242], [3.032, 11.364, -6.249], [1.518, 5.228, -6.235], [3.036, 7.65, -5.028], [1.53, 1.482, -5.03], [6.077, 7.632, -5.024], [4.548, 1.479, -5.009], [6.076, 10.878, -4.484], [4.557, 4.751, -4.484], [3.038, 10.878, -4.484], [1.519, 4.751, -4.484], [3.038, 3.757, -4.196], [4.557, 9.885, -4.196], [6.076, 3.757, -4.196], [7.596, 9.885, -4.196], [3.038, 1.848, -3.866], [4.557, 7.976, -3.866], [6.076, 1.848, -3.866], [7.596, 7.976, -3.866], [6.076, 12.213, -3.178], [4.557, 6.085, -3.178], [3.038, 12.213, -3.178], [1.519, 6.085, -3.178], [3.038, 8.141, -2.462], [1.519, 2.013, -2.462], [6.076, 8.141, -2.462], [4.557, 2.013, -2.462], [3.038, 6.251, -1.775], [1.519, 0.123, -1.775], [6.076, 6.251, -1.775], [4.557, 0.123, -1.775], [3.038, 4.341, -1.445], [4.557, 10.469, -1.445], [6.076, 4.341, -1.445], [7.596, 10.469, -1.445], [3.038, 9.476, -1.156], [1.519, 3.348, -1.156], [6.076, 9.476, -1.156], [4.557, 3.348, -1.156], [3.038, 0.476, -0.616], [4.557, 6.604, -0.616], [6.076, 0.476, -0.616], [7.596, 6.604, -0.616], [3.038, 9.008, 0.616], [1.519, 2.88, 0.616], [6.076, 9.008, 0.616], [4.557, 2.88, 0.616], [3.038, 0.008, 1.156], [4.557, 6.136, 1.156], [6.076, 0.008, 1.156], [7.596, 6.136, 1.156], [3.038, 5.143, 1.445], [4.557, 11.271, 1.445], [6.076, 5.143, 1.445], [7.596, 11.271, 1.445], [3.038, 3.233, 1.775], [4.557, 9.361, 1.775], [6.076, 3.233, 1.775], [7.596, 9.361, 1.775], [3.038, 1.343, 2.462], [4.557, 7.471, 2.462], [6.076, 1.343, 2.462], [7.596, 7.471, 2.462], [3.038, 9.527, 3.178], [1.519, 3.399, 3.178], [6.076, 9.527, 3.178], [4.557, 3.399, 3.178], [3.038, 7.636, 3.866], [1.519, 1.509, 3.866], [6.076, 7.636, 3.866], [4.557, 1.509, 3.866], [3.038, 5.727, 4.196], [4.557, 11.855, 4.196], [6.076, 5.727, 4.196], [7.596, 11.855, 4.196], [3.038, 10.861, 4.484], [1.519, 4.734, 4.484], [6.076, 10.861, 4.484], [4.557, 4.734, 4.484], [3.039, 1.853, 5.035], [4.561, 8.002, 5.021], [6.079, 1.839, 5.037], [7.587, 8.001, 5.047], [3.038, 10.376, 6.262], [1.508, 4.267, 6.236], [6.093, 10.391, 6.289], [4.535, 4.288, 6.248], [4.56, 7.52, 6.78], [6.083, 1.395, 6.823], [3.049, 1.416, 6.817], [7.573, 7.554, 6.829], [4.556, 0.381, 7.09], [1.537, 0.384, 7.119], [3.025, 6.578, 7.104], [6.069, 6.541, 7.133], [6.061, 4.597, 7.388], [4.563, 10.74, 7.406], [3.019, 4.629, 7.392], [7.601, 10.738, 7.432], [6.03, 2.766, 8.064], [4.582, 8.871, 8.082], [2.984, 2.746, 8.117], [7.594, 8.86, 8.229], [1.549, 4.845, 8.722], [4.477, 4.826, 8.78], [2.979, 10.878, 8.818], [6.021, 10.9, 9.0], [3.139, 8.953, 9.326], [1.494, 2.972, 9.543], [4.539, 2.97, 9.608], [4.392, 1.034, 9.733], [6.026, 9.119, 9.853], [1.203, 1.051, 9.784], [3.057, 7.14, 9.904], [1.52, 6.13, 10.015], [6.074, 7.194, 9.944], [2.792, 0.199, 10.044], [8.86, 12.223, 10.092], [4.59, 6.104, 10.094], [6.102, 3.651, 10.495], [4.319, 9.314, 10.789], [2.993, 3.098, 10.801], [7.091, 9.168, 11.441], [8.59, 11.387, 11.727], [1.556, 5.733, 11.786], [4.876, 5.677, 11.857], [2.567, 0.191, 11.882], [5.38, 2.014, 12.178], [3.159, 9.478, 12.486], [6.151, 3.938, 12.537], [3.478, 2.013, 12.655], [6.33, 7.256, 12.701], [6.543, 10.893, 12.82], [0.384, 0.546, 12.986], [3.213, 5.614, 13.04], [4.27, 7.547, 14.252], [4.402, 10.841, 14.349], [1.398, 2.318, 14.394], [7.418, 9.084, 14.383], [4.307, 3.871, 14.435], [4.376, 0.366, 14.51], [7.228, 5.658, 14.543], [2.327, 0.428, 16.017], [8.427, 10.872, 16.031], [5.378, 9.155, 16.028], [5.268, 5.695, 16.076], [2.293, 7.397, 16.064], [5.398, 2.169, 16.058], [2.307, 3.956, 16.111], [6.336, 3.938, 17.673], [3.344, 2.166, 17.645], [0.314, 0.403, 17.63], [6.35, 7.417, 17.666], [3.305, 5.685, 17.709], [6.381, 10.914, 17.623], [3.348, 9.146, 17.645], [4.333, 7.421, 19.309], [7.354, 5.668, 19.314], [4.326, 3.908, 19.313], [4.349, 10.916, 19.254], [7.383, 9.172, 19.272], [1.306, 2.175, 19.264], [4.358, 0.414, 19.25], [5.341, 5.662, 20.92], [2.306, 3.913, 20.92], [5.379, 2.152, 20.888], [5.35, 9.188, 20.875], [2.305, 7.413, 20.897], [2.344, 0.417, 20.846], [8.404, 10.936, 20.866]]}}], "notes_on_the_results": {"notes": ["in cell 1 one or more of the contact's atoms have at least four O neighbours, as in their oxide, which the mixed layer's thickness can miss; the barrier is that of this reacted interface", "in cell 1 the two interfaces together hold much more O than the semiconductor's formula gives, as the search could add and remove atoms; a real contact with less O to draw on could have another barrier", "at electron barriers under 0.31 eV the Fermi level is inside r²SCAN's own conduction band, whose electrons may hold the barrier up", "a negative interface energy may mean that the two crystals gain by reacting, or may come from where a free chemical potential was put in its range. The barrier is that of the arrangements found, and another search could give a different one", "the search could add or remove atoms at the chemical potentials given, as if from a reservoir, and the interface energy includes what that gained; had the two crystals been their only source, with pure elements left over, the same cells would give 0.74 J/m², or less if those elements reacted in turn", "the valence edge is the highest level on the k-mesh, without spin–orbit coupling, so the gap and the hole barrier may be a little over this method's converged values"]}, "run_times": ["structure search with the learned potential PET-MAD, 2 runs (211 to 234 atoms): 914 to 964 s each on 16 vCPUs (AMD EPYC).", "r²SCAN relaxation (234 atoms): 323 s on 16 vCPUs (Intel Xeon).", "r²SCAN single point (234 atoms): 1,503 s on 16 vCPUs (Intel Xeon)."]}